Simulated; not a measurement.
{"material": "amorphous Sn₅₆Zn₄₄ oxide", "family": "amorphous oxide semiconductors", "design": {"base": "Zn", "second": "Sn", "second_percent": 56, "third": null, "third_percent": 0, "fourth": null, "fourth_percent": 0}, "nominal_atomic_percent": {"O": 60.94, "Sn": 21.88, "Zn": 17.19}, "method": "One cell of this glass, which learned potentials quenched from the melt and DFT then relaxed. One cell's values scatter about the glass's. Springs kept the hot anions from pairing. So fast a quench leaves more disorder than a real glass has, and the composition may really crystallise or unmix. VASP then calculated the cells in r²SCAN+rVV10 at one k-point, without spin. A cell counts as relaxed if no force is over 0.15 eV/Å. A learned potential proposes how the ions follow a strain or a field, and directions in which it slides are pinned. That can leave one cell's modulus a fifth too high. The moduli are Voigt's averages, an upper bound. Neighbours are counted within 1.32 times the cation's usual distance to its three nearest anions, and their means are over the cations. The mean bond length averages each kind of bond's median. The formation energy is from the elements' crystals and molecules, whose runs had their own cutoff and k-meshes, with no correction. The electrons' responses are plain r²SCAN's. ε∞ is from our DFT code, by perturbation theory on a 3×3×3 mesh, with the cells as VASP had relaxed them. The ions' part of κ is VASP's, with Born charges from a finite field at one k-point. The spectrum is VASP's, of independent electrons on a 3×3×3 mesh, with the empty bands raised by HSE06's shift. Tauc's line is fitted where α is 30,000 to 200,000 per cm, and no gap is given where it ends well below the cells' lowest transitions. The index is at 633 nm, from our DFT code's ε∞, with that spectrum's dispersion.", "check_against_measurements": {"summary": "Against measurements on dense films and bulk glasses of oxides and oxynitrides, this method's mean error, and its root-mean-square error in a change, were: density 1% low and 5% (45 cases); Young's modulus 18% low and 21% (29 cases); index 1% high and 3% (34 cases); dielectric constant κ 3% low and 37% (76 cases); Tauc gap 13% low and 23% (31 cases, and 1 with no value). Over amorphous materials of all sorts, they were 1% high and 2% for 50 bond lengths, and 1% high and 13% for 53 coordination numbers. No formation energy or thermal conductivity was compared. Those cases had ε∞ from VASP's finite field at one k-point, so the index and κ with our DFT code's ε∞ haven't been compared with measurements.", "properties": {"density": {"bar": "met", "least_change_taken_as_resolved": "12%"}, "Young's modulus": {"bar": "missed, with an error in a change of 21% (23% among films), against a bar of 11% and 64% for predicting no change", "least_change_taken_as_resolved": "26%"}, "refractive index": {"bar": "missed, with an error in a change of 4.1% among films, against a bar of 3.5% and 19% for predicting no change", "least_change_taken_as_resolved": "7%"}, "dielectric constant κ": {"bar": "missed, with an error in a change of 37% (45% among films), against a bar of 15% and 90% for predicting no change", "least_change_taken_as_resolved": "57%"}, "mean bond length": {"bar": "missed, with an error in a change of 2.7% among films, against a bar of 2% and 22% for predicting no change", "least_change_taken_as_resolved": "4%"}, "mean coordination number": {"bar": "missed, with an error in a change of 13% (15% among films), against a bar of 10% and 69% for predicting no change", "least_change_taken_as_resolved": "17%"}}}, "atoms_in_the_cell": {"O": 62, "Sn": 22, "Zn": 18}, "density_g_per_cm3": 6.359, "youngs_modulus_gpa": 127.668, "mean_coordination": 5.225, "mean_bond_length_angstrom": 2.041, "formation_energy_ev_per_atom": -1.696, "static_dielectric_constant": 15.083, "refractive_index": 2.157, "bulk_modulus_gpa": 118.527, "shear_modulus_gpa": 48.341, "electronic_dielectric_constant": 4.38, "hse06_gap_between_levels_at_gamma_ev": 2.111, "failures": [], "structure_from_the_learned_potential": {"cubic_cell_side_angstrom": 10.784, "positions_angstrom": {"O": [[1.922, 9.086, 7.657], [5.296, 5.553, 0.374], [7.0, 5.526, 3.354], [10.089, 8.125, 6.439], [5.482, 7.823, 2.608], [0.595, 3.377, 0.765], [7.419, 7.343, 6.162], [0.513, 7.171, 9.263], [8.933, 8.077, 3.835], [7.371, 5.312, 8.512], [7.113, 2.315, 7.204], [1.326, 4.186, 3.64], [3.813, 6.009, 4.036], [2.632, 8.824, 1.5], [2.118, 0.833, 6.188], [4.946, 1.417, 1.029], [1.288, 1.649, 9.345], [8.153, 10.232, 10.319], [3.409, 7.42, 9.972], [4.214, 10.298, 2.921], [5.322, 9.059, 7.593], [0.191, 1.59, 3.587], [5.567, 9.678, 0.611], [2.217, 3.785, 6.332], [1.643, 6.301, 6.305], [3.116, 2.067, 3.846], [2.059, 1.047, 1.169], [10.162, 4.97, 7.235], [2.234, 4.731, 9.174], [1.691, 7.439, 3.619], [3.879, 1.791, 7.7], [9.45, 5.237, 10.497], [10.114, 10.03, 2.106], [8.091, 2.236, 4.093], [7.139, 2.776, 0.255], [9.122, 0.085, 4.876], [6.731, 9.868, 4.731], [10.394, 2.483, 6.209], [7.85, 4.554, 5.812], [3.161, 10.311, 9.772], [3.698, 8.555, 5.263], [10.581, 7.537, 1.4], [1.807, 5.936, 1.002], [7.774, 10.334, 7.05], [5.678, 3.236, 2.818], [4.446, 6.042, 7.642], [3.167, 3.543, 1.314], [5.246, 1.063, 5.26], [0.813, 9.631, 4.647], [9.95, 5.407, 4.506], [7.834, 7.53, 0.87], [6.358, 7.615, 9.431], [9.293, 4.138, 2.126], [9.554, 1.43, 0.908], [8.801, 8.233, 8.833], [6.083, 0.549, 9.268], [10.508, 10.77, 7.426], [9.252, 2.813, 9.063], [4.726, 3.963, 5.613], [7.345, 0.325, 2.27], [4.453, 3.448, 9.771], [0.316, 9.485, 10.267]], "Sn": [[7.267, 1.05, 5.634], [0.294, 0.602, 5.491], [9.194, 0.885, 2.854], [8.381, 3.855, 7.573], [0.023, 8.492, 3.192], [0.455, 4.258, 5.526], [1.693, 2.547, 2.532], [9.175, 3.286, 0.27], [5.264, 3.518, 0.91], [8.393, 8.984, 5.608], [6.981, 9.563, 8.766], [10.735, 8.902, 8.269], [2.23, 3.098, 10.336], [1.54, 7.743, 0.136], [8.362, 4.243, 3.891], [3.548, 2.241, 5.813], [3.421, 5.446, 5.995], [8.137, 6.604, 9.862], [6.781, 0.674, 0.357], [3.605, 8.262, 3.316], [3.692, 10.522, 0.872], [4.046, 5.555, 9.567]], "Zn": [[2.494, 0.442, 8.158], [6.147, 9.688, 2.817], [2.25, 5.671, 2.834], [10.672, 5.471, 1.323], [7.535, 7.197, 2.764], [5.534, 2.167, 8.438], [0.435, 0.484, 0.216], [3.674, 8.822, 8.611], [1.783, 8.33, 5.847], [6.142, 6.962, 7.471], [5.34, 4.772, 3.903], [9.083, 6.318, 6.084], [5.689, 7.682, 0.586], [0.927, 5.728, 8.147], [4.86, 1.471, 3.21], [5.027, 9.809, 5.808], [9.283, 9.019, 0.552], [10.547, 1.756, 8.156]]}}, "structure_relaxed_by_dft": {"cubic_cell_side_angstrom": 10.767, "positions_angstrom": {"O": [[1.913, 9.07, 7.649], [5.314, 5.554, 0.373], [6.988, 5.521, 3.331], [10.079, 8.117, 6.417], [5.461, 7.806, 2.61], [0.596, 3.372, 0.761], [7.407, 7.329, 6.146], [0.512, 7.157, 9.249], [8.918, 8.062, 3.823], [7.333, 5.291, 8.51], [7.112, 2.301, 7.203], [1.323, 4.183, 3.635], [3.81, 6.003, 4.027], [2.622, 8.815, 1.501], [2.124, 0.82, 6.172], [4.941, 1.421, 1.029], [1.283, 1.648, 9.332], [8.145, 10.22, 10.294], [3.411, 7.411, 9.966], [4.203, 10.28, 2.927], [5.303, 9.063, 7.573], [0.198, 1.59, 3.582], [5.56, 9.666, 0.611], [2.208, 3.774, 6.318], [1.619, 6.279, 6.292], [3.132, 2.075, 3.841], [2.063, 1.052, 1.165], [10.136, 4.954, 7.226], [2.242, 4.715, 9.155], [1.684, 7.411, 3.612], [3.856, 1.81, 7.709], [9.425, 5.235, 10.483], [10.108, 10.016, 2.103], [8.084, 2.228, 4.094], [7.135, 2.778, 0.257], [9.118, 0.072, 4.861], [6.715, 9.859, 4.72], [10.374, 2.473, 6.195], [7.814, 4.543, 5.799], [3.157, 10.286, 9.759], [3.685, 8.529, 5.269], [10.568, 7.515, 1.395], [1.827, 5.918, 0.976], [7.766, 10.317, 7.041], [5.702, 3.231, 2.824], [4.424, 6.045, 7.629], [3.173, 3.548, 1.321], [5.239, 1.071, 5.269], [0.833, 9.622, 4.623], [9.926, 5.4, 4.496], [7.818, 7.531, 0.859], [6.336, 7.606, 9.404], [9.285, 4.116, 2.129], [9.533, 1.424, 0.902], [8.784, 8.214, 8.808], [6.074, 0.56, 9.254], [10.493, 10.752, 7.416], [9.239, 2.819, 9.052], [4.723, 3.964, 5.621], [7.333, 0.327, 2.269], [4.462, 3.45, 9.763], [0.312, 9.473, 10.253]], "Sn": [[7.261, 1.047, 5.629], [0.298, 0.597, 5.481], [9.183, 0.885, 2.85], [8.356, 3.853, 7.562], [0.026, 8.473, 3.185], [0.448, 4.252, 5.514], [1.699, 2.542, 2.536], [9.166, 3.283, 0.27], [5.269, 3.52, 0.921], [8.377, 8.971, 5.591], [6.959, 9.556, 8.749], [10.713, 8.887, 8.26], [2.238, 3.087, 10.322], [1.537, 7.733, 0.136], [8.339, 4.234, 3.882], [3.544, 2.239, 5.814], [3.407, 5.441, 5.982], [8.11, 6.595, 9.844], [6.778, 0.679, 0.356], [3.588, 8.249, 3.32], [3.687, 10.51, 0.873], [4.048, 5.551, 9.556]], "Zn": [[2.484, 0.435, 8.145], [6.14, 9.665, 2.813], [2.268, 5.644, 2.806], [10.666, 5.452, 1.32], [7.521, 7.193, 2.745], [5.523, 2.179, 8.43], [0.433, 0.488, 0.212], [3.661, 8.792, 8.582], [1.757, 8.306, 5.842], [6.124, 6.948, 7.445], [5.342, 4.768, 3.916], [9.073, 6.31, 6.074], [5.658, 7.668, 0.583], [0.915, 5.7, 8.149], [4.877, 1.465, 3.212], [4.996, 9.806, 5.795], [9.27, 9.007, 0.553], [10.523, 1.756, 8.142]]}}, "run_times": ["melt and quench on the learned potential PET-MAD-S 1.6 (102 atoms): 6,243 s on 4 vCPUs (Intel Xeon).", "r²SCAN response to a field in our DFT code, 4 runs (100 to 102 atoms): 28 to 35 s each on one H100."]}